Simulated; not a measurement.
{"formula": "Zr3NiS", "space_group": "Pnma", "property": "relaxed structure and formation energy", "method": {"name": "r²SCAN", "program": "dft", "known_error": "On compounds other than oxides and halides in our tests, it missed measured formation enthalpies by 0.06 eV per atom and volumes by 1.6% on average. Its competing phases and elements may have used any of our builds. Put on one zero, their energies agreed within 0.13 meV per atom in nine of ten, but about one magnetic run in fifty ended in another state."}, "notes": ["A learned potential took the relaxation's first steps, and DFT finished it. No distortion of lower symmetry was looked for, except any that an order of spins or orbitals brings, so the crystal may be unstable against one.", "The hull is built from a list of measured and predicted phases of these elements, in the same method. Most of those were relaxed by a learned potential and then loosely by DFT, which in a few left the potential's cell as it was.", "In our tests the cohesive energies of 22 transition metals missed by 0.4 eV per atom on average, and a compound carries its elements' errors in proportion.", "The states at the Fermi level are averaged over about 0.1 eV.", "A label such as Zr1 counts that element's sites, in the structure's order.", "Our list of phases has no other structure of this formula, so none was compared."], "values": {"formation_energy_eV_per_atom": -0.857, "energy_above_hull_meV_per_atom": 82, "cohesive_energy_eV_per_atom": 5.79, "band_gap_eV": 0.0, "states_at_fermi_level_per_eV_per_atom": 0.74, "unenhanced_sommerfeld_coefficient_mJ_per_K2_per_mol_of_atoms": 1.76, "density_g_per_cm3": 6.54, "volume_Å3_per_atom": 18.52, "magnetic_order": "none", "dimensions_of_bonding": 3, "is_polar": false, "nearest_neighbours_Å": {"Zr–Ni": 2.56, "Zr–S": 2.62}, "neighbours": {"Zr1": "3 S (2 at 2.64 and 1 at 2.81 Å), 2 Ni at 3.01 and 3.24 Å and 11 Zr at 3.20 to 3.58 Å", "Zr2": "3 S (2 at 2.62 and 1 at 2.77 Å), 2 Ni at 2.66 Å and 9 Zr at 3.20 to 3.58 Å", "Zr3": "4 Ni (2 at 2.56 and 2 at 2.71 Å), 1 S at 2.64 Å and 10 Zr at 3.23 to 3.67 Å", "Ni": "8 Zr at 2.56 to 3.24 Å", "S": "7 Zr at 2.62 to 2.81 Å"}, "shortest_distances_of_other_pairs_Å": {"Ni–Ni": 3.52}, "lowest_mixture_of_other_formulas": [{"formula": "Zr6NiS2", "space_group": "Pnnm", "share_of_atoms": 0.6, "formation_energy_eV_per_atom": -0.948, "structure_is_by_analogy": true}, {"formula": "ZrNi", "space_group": "Cmcm", "share_of_atoms": 0.267, "formation_energy_eV_per_atom": -0.456, "structure_is_from": "the Materials Project"}, {"formula": "ZrS", "space_group": "P-6m2", "share_of_atoms": 0.133, "formation_energy_eV_per_atom": -1.859, "structure_is_by_analogy": true}], "energy_above_that_mixture_meV_per_atom": 82}, "structure": {"cell": {"a": 7.271, "b": 3.522, "c": 14.465}, "sites": [["Zr", "4c", 0.0045, 0.25, 0.0953], ["Zr", "4c", 0.1325, 0.25, 0.5674], ["Zr", "4c", 0.3279, 0.25, 0.7681], ["Ni", "4c", 0.3942, 0.25, 0.2045], ["S", "4c", 0.2524, 0.25, 0.9464]], "relaxed_in": "r²SCAN", "before_relaxation": {"source": "a calculated one from the Alexandria database", "space_group": "Pnma", "cell": {"a": 7.232, "b": 3.593, "c": 14.4}, "sites": [["Zr", "4c", 0.0069, 0.25, 0.0959], ["Zr", "4c", 0.1321, 0.25, 0.5636], ["Zr", "4c", 0.3258, 0.25, 0.7682], ["Ni", "4c", 0.3975, 0.25, 0.2044], ["S", "4c", 0.2466, 0.25, 0.9466]]}}, "notes_on_the_results": {"notes": ["Through their 3 S, Zr1 and Zr2 each share edges with 3 Zr, and corners with 12 Zr (Zr–S–Zr 72 to 152°). Through its 1 S, Zr3 shares corners with 6 Zr (Zr–S–Zr 74 to 152°). That count leaves out Ni.", "The formation energy is relative to ω-Zr (lower in r²SCAN than its usual form), ferromagnetic fcc Ni and orthorhombic S₈.", "No lower state came from starting with parallel or opposed spins."]}, "run_times": {"relaxation_and_ground_state": ["The learned potential PET-OMat, first guess at the structure, which DFT may not use (20 atoms): 7 s on 4 vCPUs (AMD EPYC).", "r²SCAN single point, 2 runs (20 atoms): 36 s (96 k-points, light settings) and 49 s (30 k-points, spin-polarised) on 4 vCPUs (Intel Xeon).", "r²SCAN single point, 11 runs: from 16 s (20 atoms, 96 k-points, spin-polarised, light settings) to 43 s (40 atoms, 48 k-points, spin-polarised, light settings) on 16 vCPUs (Intel Xeon), summing to 4.2 min.", "r²SCAN relaxation (20 atoms, 112 k-points, 7 steps): 31 s on 16 vCPUs (Intel Xeon).", "r²SCAN single point with band energies (20 atoms, 112 k-points, bands at 150 k-points): 33 s on 16 vCPUs (Intel Xeon).", "Together these used 91 vCPU-minutes."]}}